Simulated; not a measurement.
{"formula": "FeSbO4", "space_group": "Cmmm", "property": "band gap and magnetic moments under pressure", "method": {"name": "r²SCAN+U (U = 2.5 eV on Fe), from cells of slightly less and more volume with the shape and atoms relaxed, at 0 K", "program": "dft", "known_error": "In our tests of r²SCAN on nine mostly stiff crystals without moments, the gap's dE/d ln V was on average 1.0 eV from the measured one and its dE/dP 7 meV per GPa, though a soft crystal's error per GPa can be many times that, and those tests say nothing of a magnet's slopes."}, "notes": ["The slopes leave out spin–orbit coupling, which can change them.", "The remaining notes are on the crystal's structure and ground state.", "In our tests on oxides, the gap in r²SCAN with a U missed measured ones by 0.5 eV on average, and was about as often too wide as too narrow.", "r²SCAN+U can choose the wrong magnetic order, or give one to a crystal that really has none."], "caution": "Some of these results are doubtful; see the notes after them.", "structure": {"cell": {"a": 6.452, "b": 6.693, "c": 3.091}, "sites": [["Fe", "2a", 0, 0, 0], ["Sb", "2c", 0.5, 0, 0.5], ["O", "4h", 0.1968, 0, 0.5], ["O", "4i", 0, 0.3075, 0]], "relaxed_in": "r²SCAN+U (U = 2.5 eV on Fe)", "starting_structure": "a calculated one from the Materials Project"}, "values": {"gap_slope_with_pressure_meV_per_GPa": null, "gap_slope_with_log_volume_eV": null, "least_direct_gap_slope_with_log_volume_eV": null, "log_moment_slope_with_log_volume": 0.0, "hydrostatic_bulk_modulus_GPa": 196}, "ground_state": {"method": "r²SCAN+U", "program": "dft", "energy_above_hull_meV_per_atom": 0, "band_gap_eV": 2.33, "band_gap_with_spin_orbit_eV": 2.33, "magnetic_order": "antiferromagnetic"}, "notes_on_the_results": {"notes": ["With 2% less and more volume (steps of 0.02 in ln V), and the shape and atoms relaxed, in the same magnetic order, the pressure changes by +4.14 and −3.68 GPa, which is a bulk modulus of 196 GPa. Each 1% of volume changes a by 0.31%, b by 0.53% and c by 0.16%.", "The r²SCAN+U gap changes by +72 meV when squeezed and by −117 meV when stretched. Those make no single slope. The squeezed side alone gives a dE/d ln V of −3.58 eV and the stretched side −5.85, and neither counts as a result.", "The least direct gap changes by +72 meV when squeezed and by −117 meV when stretched. Those make no single slope. The squeezed side alone gives a dE/d ln V of −3.58 eV and the stretched side −5.85, and neither counts as a result.", "The integral of the spin density's size, which is 0.77 μB per atom, changes by 0.00% when squeezed and by −0.01% when stretched, so d ln m/d ln V is 0.00."]}, "run_times": {"this_property": ["r²SCAN+U relaxation in a fixed cell, 7 runs (12 atoms, 288 k-points, spin-polarised): from 12 s (2 steps) to 21 s (3 steps) on 16 vCPUs (AMD EPYC), summing to 2.0 min.", "r²SCAN+U single point with band energies, 3 runs (12 atoms, 288 k-points, spin-polarised): from 10 s (bands at 68 k-points) to 13 s (bands at 67 k-points) on 16 vCPUs (AMD EPYC), summing to 35 s.", "Together these used 41 vCPU-minutes."]}}